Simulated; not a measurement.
{"reaction": "AsH2(NEt2) → AsH3 + EtN=CHMe", "what": "β-Hydride elimination from NEt2 in (diethylamino)arsine, in the gas", "ligands": {"NEt2": "diethylamido"}, "about": "Each species is calculated as one uncharged molecule in vacuum, in its lowest form found, whatever its form in a real solid, liquid or vapour. Molecules are chosen to fill series, and some have never been made.", "series": ["β-Hydride elimination from NEt2 in MH2(NEt2), in the gas", "β-Hydride elimination from X in AsH2X, in the gas"], "method": {"program": "The DFT code, in Gaussian basis sets, with all electrons and scalar relativity (X2C).", "structures": "Shapes, conformers and spins were searched with the learned potential OrbMol-v2. The lowest few of each spin were then relaxed in PBE0-D3(BJ), which also gave the harmonic vibrations. That used x2c-TZVPPall on C and H, and the energies' basis on other atoms.", "energies": "Single points on those structures, each with a search for lower electronic states, in x2c-TZVPPall (quadruple zeta from K on) with added diffuse functions, and with no counterpoise correction. Open shells are unrestricted, and so is a singlet where that lowers it. Each species has the spin that is lowest in ωB97M-V, which is the main method. ωB97M(2) is a double hybrid.", "CCSD(T)": "On restricted Hartree–Fock orbitals, in x2c-TZVPPall, plus MP2's change on going to x2c-QZVPPall with added diffuse functions. Hf to Hg instead have cc-pwCVTZ-PP and cc-pwCVQZ-PP, with core potentials. The valence is correlated, with any shells just under it, and the rest is frozen. It isn't extrapolated to a complete basis.", "thermal_terms": "An ideal gas at 1 bar, of rigid rotors with PBE0-D3(BJ)'s unscaled harmonic vibrations. The entropy of modes under about 100 cm⁻¹ is damped by Grimme's formula. Only one conformer counts, so entropies and free energies of floppy molecules are rough. All the methods share these terms, and the spin–orbit shift.", "charges_and_bond_orders": "Intrinsic charges and spin populations come from the DFT code's own form of intrinsic atomic orbitals, and bond orders are Wiberg–Mayer indices in similar orbitals.", "spin_orbit_coupling": "Only degenerate radicals' first-order lowering is counted, from their PBE0 orbitals, or for a free atom from the DFT code's built-in PBE atom."}, "check_against_measurements": "This kind of step is unchecked, as the check had no such case. On 16 measured enthalpies of reductive elimination (of H2, CH4, SiH4 or a halogen, mostly from groups 13 and 14), ωB97M-V is off by a mean of 11 kJ/mol (3.7%), and passes the marks that were set beforehand.", "check_of_the_search": "Of 139 random reactions that were searched again, with 2.5 times the effort and other random starts, 0 of 263 species and 2 of 32 saddles came out over 4 kJ/mol lower. The largest fall in a barrier was 41 kJ/mol (13%). The reaction enthalpies moved by a mean of 0.1 kJ/mol (0.04%). That leaves out 1 whose repeat hadn't ended.", "products_less_reactants": {"enthalpy_at_298_K_kJ_per_mol": {"ωB97M-V": 37.1, "PBE0-D3(BJ)": 44.1, "r²SCAN-D4": 33.8, "ωB97M(2)": 39.6, "CCSD(T)": 36.2}, "agreement": "The 5 values agree on its sign. They span 10 kJ/mol, or 28% of ωB97M-V's.", "its_parts_kJ_per_mol": {"ωB97M-V electronic energy": 54.2, "spin–orbit shift": 0.0, "PBE0-D3(BJ) zero-point energy": -21.2, "heating to 298 K": 4.1}, "PBE0-D3(BJ)_entropy_at_298_K_J_per_mol_K": 165, "ωB97M-V_Gibbs_energy_at_1_bar_kJ_per_mol": {"298 K": -12, "500 K": -46, "700 K": -80}, "D3(BJ)_dispersion's_part_of_PBE0's_value_kJ_per_mol": 15.5}, "species": [{"species": "AsH2(NEt2)", "name": "(diethylamino)arsine", "formula": "C4H12AsN", "spin": "singlet", "starts_relaxed": {"by the learned potential": 32, "by DFT, until clearly higher": 3}, "in_PBE0-D3(BJ)": {"bonds_to_the_centre": [{"ligand": "H", "count": 1, "distances_Å": {"As–H": 1.519}, "bond_order": 0.97, "relaxed_force_constant_N_per_m": 278, "ligand's_intrinsic_charge_e": -0.03}, {"ligand": "H", "count": 1, "distances_Å": {"As–H": 1.538}, "bond_order": 0.94, "relaxed_force_constant_N_per_m": 250, "ligand's_intrinsic_charge_e": -0.07}, {"ligand": "NEt2", "count": 1, "distances_Å": {"As–N": 1.851}, "bond_order": 0.93, "relaxed_force_constant_N_per_m": 286, "ligand's_intrinsic_charge_e": -0.25}], "angles_degrees": {"H–As–H": [91], "H–As–N": [97, 100]}, "centre's_charge_e": {"intrinsic": 0.35, "Bader": 1.04}, "dipole_moment_D": 0.95, "highest_filled_level_eV": -6.34, "orbital_gap_eV": 6.07, "zero_point_energy_kJ_per_mol": 406.5, "entropy_at_298_K_J_per_mol_K": 388, "strongest_harmonic_infrared_bands_[cm⁻¹,km/mol]": [[783, 53], [1225, 59], [2085, 145], [2192, 116], [3130, 74]], "atoms_Å": "As 0.000 0.000 0.000; H -0.125 1.460 0.402; H -1.447 -0.275 0.442; C -1.689 2.280 -1.844; C -1.512 0.839 -2.274; N -0.270 0.245 -1.814; C 0.159 -0.903 -2.599; C -0.755 -2.120 -2.556; H -2.574 2.704 -2.321; H -0.820 2.875 -2.130; H -1.823 2.367 -0.765; H -2.392 0.256 -1.958; H -1.493 0.799 -3.370; H 0.270 -0.567 -3.636; H 1.158 -1.188 -2.258; H -1.752 -1.889 -2.934; H -0.860 -2.496 -1.535; H -0.346 -2.928 -3.168"}}, {"species": "AsH3", "name": "arsine", "formula": "H3As", "spin": "singlet", "starts_relaxed": {"by the learned potential": 16, "by DFT, until clearly higher": 3}, "in_PBE0-D3(BJ)": {"bonds_to_the_centre": [{"ligand": "H", "count": 3, "distances_Å": {"As–H": 1.518}, "bond_order": 1.0, "relaxed_force_constant_N_per_m": 284, "ligand's_intrinsic_charge_e": -0.01}], "angles_degrees": {"H–As–H": [92]}, "centre's_charge_e": {"intrinsic": 0.03, "Bader": 0.8}, "dipole_moment_D": 0.23, "highest_filled_level_eV": -7.91, "orbital_gap_eV": 7.56, "zero_point_energy_kJ_per_mol": 57.3, "entropy_at_298_K_J_per_mol_K": 223, "strongest_harmonic_infrared_bands_[cm⁻¹,km/mol]": [[924, 24], [1016, 21], [2198, 75], [2213, 201]], "atoms_Å": "As 0.000 0.000 0.000; H -1.062 0.108 -1.080; H -0.704 1.030 0.864; H 0.853 1.067 -0.663"}}, {"species": "EtN=CHMe", "name": "N-ethylethanimine", "formula": "C4H9N", "smiles": "CC=NCC", "spin": "singlet"}], "run_times": ["search over shapes, conformers and spins, with the learned potential OrbMol-v2, 3 runs (4 to 18 atoms): 14 to 111 s each on 4 vCPUs (AMD EPYC).", "PBE0-D3(BJ) relaxations and vibrations, in the DFT code (18 atoms): 183 s on 8 vCPUs (AMD EPYC).", "single points in four functionals, with PBE0's charges and bond orders, in the DFT code, 2 runs (18 atoms): 105 to 142 s each on 8 vCPUs (AMD EPYC).", "PBE0-D3(BJ) relaxations and vibrations, in the DFT code, 2 runs (4 to 14 atoms): 23 to 24 s each on 4 vCPUs (AMD EPYC).", "single points in four functionals, with PBE0's charges and bond orders, in the DFT code, 2 runs (4 to 14 atoms): 10 to 47 s each on 4 vCPUs (AMD EPYC).", "CCSD(T) in a triple-zeta basis, and MP2 in a quadruple-zeta one, in the DFT code, 3 runs (14 to 18 atoms): 19 to 252 s each on 16 vCPUs (AMD EPYC).", "CCSD(T) in a triple-zeta basis, and MP2 in a quadruple-zeta one, in the DFT code (4 atoms): 5 s on 4 vCPUs (AMD EPYC).", "search for the saddle point, with the learned potential OrbMol-v2 (18 atoms): 508 s on 4 vCPUs (AMD EPYC).", "PBE0-D3(BJ) saddle search and vibrations, in the DFT code (18 atoms): 145 s on 8 vCPUs (AMD EPYC)."]}